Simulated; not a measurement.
{"formula": "YSc2AuN", "space_group": "P4/mmm", "property": "relaxed structure and formation energy", "method": {"name": "r²SCAN", "program": "our DFT code", "known_error": "On compounds other than oxides and halides in our tests, it missed measured formation enthalpies by 0.06 eV per atom and volumes by 1.6% on average. Its competing phases and elements may have used any of our builds. Put on one zero, their energies agreed within 0.13 meV per atom in nine of ten, but about one magnetic run in fifty ended in another state."}, "notes": ["A learned potential took the relaxation's first steps, and DFT finished it. No distortion of lower symmetry was looked for, except any that an order of spins or orbitals brings, so the crystal may be unstable against one.", "The values with spin–orbit coupling rest on a further run, with no atom moved and the spins started along c. All the others leave it out. In our tests on six compounds, our DFT code and VASP differed by 0.01 eV per atom on average in the coupling's effect on the formation energy.", "The hull is built from a list of measured and predicted phases of these elements, in the same method. Most of those were relaxed by a learned potential and then loosely by DFT, which in a few left the potential's cell as it was.", "In our tests the cohesive energies of 22 transition metals missed by 0.4 eV per atom on average, and a compound carries its elements' errors in proportion.", "The states at the Fermi level are averaged over about 0.1 eV.", "The formation energy is relative to hcp Y (ferromagnetic in r²SCAN, unlike the real metal; the moments lower that metal by about 40 meV per Y atom), hcp Sc (ferromagnetic in r²SCAN, unlike the real metal; the moments lower that metal by about 40 meV per Sc atom), fcc Au and N₂ molecules.", "Our list of phases has no other structure of this formula, so none was compared."], "caution": "Some of these results are doubtful; see the notes after them.", "values": {"formation_energy_eV_per_atom": -1.226, "energy_above_hull_meV_per_atom": 89, "cohesive_energy_eV_per_atom": 5.3, "band_gap_eV": 0.0, "states_at_fermi_level_per_eV_per_atom": 0.59, "unenhanced_sommerfeld_coefficient_mJ_per_K2_per_mol_of_atoms": 1.4, "density_g_per_cm3": 7.05, "volume_Å3_per_atom": 18.37, "magnetic_order": "ferromagnetic", "kind_of_order_is_decided_in_this_method": true, "net_moment_μB_per_formula_unit": 0.93, "formation_energy_with_spin_orbit_eV_per_atom": -1.246, "band_gap_with_spin_orbit_eV": 0.0, "states_at_fermi_level_with_spin_orbit_per_eV_per_atom": 0.69, "dimensions_of_bonding": 3, "is_polar": false, "nearest_neighbours_Å": {"Sc–N": 2.19, "Y–N": 2.39, "Y–Au": 3.1}, "neighbours": {"Y": "2 N at 2.39 Å (180° apart), 4 Au at 3.10 Å and 8 Sc at 3.24 Å", "Sc": "2 N at 2.19 Å (180° apart), 4 Sc at 3.10 Å, 4 Y at 3.24 Å and 4 Au at 3.24 Å", "Au": "4 Y at 3.10 Å and 8 Sc at 3.24 Å [cuboctahedron]", "N": "4 Sc at 2.19 Å and 2 Y at 2.39 Å [NSc₄Y₂ octahedron]"}, "lowest_mixture_of_other_formulas": [{"formula": "Sc3AuN", "space_group": "Imma", "share_of_atoms": 0.5, "formation_energy_eV_per_atom": -1.332, "structure_is_from": "OQMD"}, {"formula": "Y2Au", "space_group": "Pnma", "share_of_atoms": 0.3, "formation_energy_eV_per_atom": -0.709, "structure_is_from": "the Materials Project"}, {"formula": "ScN", "space_group": "Fm-3m", "share_of_atoms": 0.2, "formation_energy_eV_per_atom": -2.18, "structure_is_from": "the Materials Project"}], "energy_above_that_mixture_meV_per_atom": 89}, "structure": {"cell": {"a": 4.383, "c": 4.78}, "sites": [["Y", "1a", 0, 0, 0], ["Sc", "2e", 0, 0.5, 0.5], ["Au", "1c", 0.5, 0.5, 0], ["N", "1b", 0, 0, 0.5]], "relaxed_in": "r²SCAN", "before_relaxation": {"source": "a calculated one from the Alexandria database", "space_group": "P4/mmm", "cell": {"a": 4.403, "c": 4.811}, "sites": [["Y", "1a", 0, 0, 0], ["Sc", "2e", 0, 0.5, 0.5], ["Au", "1c", 0.5, 0.5, 0], ["N", "1b", 0, 0, 0.5]]}}, "notes_on_the_results": {"notes": ["DFT often gives a metal weak moments that the real one lacks, so this one's may not be real."]}, "run_times": {"relaxation_and_ground_state": ["The learned potential PET-MAD, first guess at the structure, which DFT may not use (5 atoms): 16 s on 4 vCPUs (AMD EPYC).", "Our DFT code, r²SCAN single point, 13 runs: from 5 s (5 atoms, 320 k-points, light settings) to 43 s (10 atoms, 160 k-points, spin-polarised, light settings) on 4 vCPUs (Intel Xeon), summing to 4.0 min.", "Our DFT code, r²SCAN relaxation, 2 runs (5 atoms): 15 s (896 k-points, 4 steps) and 19 s (400 k-points, spin-polarised, 5 steps) on 4 vCPUs (Intel Xeon).", "Our DFT code, r²SCAN single point with band energies (5 atoms, 896 k-points, bands at 228 k-points, spin-polarised): 16 s on 16 vCPUs (Intel Xeon).", "Our DFT code, r²SCAN single point with density of states (5 atoms, 216 k-points, 1,728-point k-mesh for the density of states, spin-polarised): 36 s on 4 vCPUs (Intel Xeon).", "Our DFT code, r²SCAN+SOC single point with density of states (5 atoms, 216 k-points, 1,728-point k-mesh for the density of states): 13 s on 16 vCPUs (AMD EPYC).", "Together these used 29 vCPU-minutes."]}}